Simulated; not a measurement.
{"formula": "LaPtGaSi", "space_group": "Cmcm", "property": "relaxed structure and formation energy", "method": {"name": "r²SCAN", "program": "dft", "known_error": "On alloys and other crystals with few anions or none in our tests, it missed measured formation enthalpies by 0.05 eV per atom and volumes by 1.5% on average. Its competing phases and elements may have used one too. Put on one zero, their energies agreed within 0.13 meV per atom in nine of ten, but about one magnetic run in fifty ended in another state."}, "notes": ["A learned potential took the relaxation's first steps, and DFT finished it. No distortion of lower symmetry was looked for, except any that an order of spins or orbitals brings, so the crystal may be unstable against one.", "The values with spin–orbit coupling rest on a further run, with no atom moved. All the others leave it out.", "The hull is built from a list of measured and predicted phases of these elements, in the same method. Most of those were relaxed by a learned potential and then loosely by DFT, which in a few left the potential's cell as it was.", "In our tests the cohesive energies of 22 transition metals missed by 0.4 eV per atom on average, and a compound carries its elements' errors in proportion.", "The states at the Fermi level are averaged over about 0.1 eV.", "The formation energy is relative to double hcp La, fcc Pt, α-Ga and diamond Si.", "Our list of phases has no other structure of this formula, so none was compared."], "values": {"formation_energy_eV_per_atom": -1.07, "energy_above_hull_meV_per_atom": 0, "cohesive_energy_eV_per_atom": 5.35, "band_gap_eV": 0.0, "states_at_fermi_level_per_eV_per_atom": 0.41, "unenhanced_sommerfeld_coefficient_mJ_per_K2_per_mol_of_atoms": 0.97, "density_g_per_cm3": 8.73, "volume_Å3_per_atom": 20.54, "magnetic_order": "none", "formation_energy_with_spin_orbit_eV_per_atom": -1.068, "band_gap_with_spin_orbit_eV": 0.0, "states_at_fermi_level_with_spin_orbit_per_eV_per_atom": 0.41, "dimensions_of_bonding": 3, "is_polar": false, "nearest_neighbours_Å": {"Pt–Si": 2.45, "Ga–Ga": 2.54, "La–Si": 3.23}, "neighbours": {"La": "4 Si (2 at 3.23 and 2 at 3.25 Å), 4 Pt at 3.33 Å and 6 Ga (4 at 3.33 and 2 at 3.39 Å)", "Pt": "4 Si (2 at 2.45 and 2 at 2.46 Å), 1 Ga at 2.54 Å and 4 La at 3.33 Å", "Ga": "2 Ga at 2.54 Å, 1 Pt at 2.54 Å and 6 La (4 at 3.33 and 2 at 3.39 Å)", "Si": "4 Pt (2 at 2.45 and 2 at 2.46 Å), 4 Si at 3.08 Å and 4 La (2 at 3.23 and 2 at 3.25 Å)"}, "shortest_distances_of_other_pairs_Å": {"Pt–Pt": 3.82}, "lowest_mixture_of_other_formulas": [{"formula": "LaPtGa3", "space_group": "Cmcm", "share_of_atoms": 0.417, "formation_energy_eV_per_atom": -0.922, "structure_is_by_analogy": true}, {"formula": "La2PtSi3", "space_group": "P6/mmm", "share_of_atoms": 0.25, "formation_energy_eV_per_atom": -1.102, "structure_is_from": "our own calculations"}, {"formula": "LaPt2Si2", "space_group": "P4/nmm", "share_of_atoms": 0.208, "formation_energy_eV_per_atom": -1.189, "structure_is_from": "the Materials Project"}, {"formula": "LaPtSi", "space_group": "I4_1md", "share_of_atoms": 0.125, "formation_energy_eV_per_atom": -1.249, "structure_is_from": "the Materials Project"}], "energy_above_that_mixture_meV_per_atom": -6}, "structure": {"cell": {"a": 4.373, "b": 17.352, "c": 4.332}, "sites": [["La", "4c", 0, 0.1115, 0.25], ["Pt", "4c", 0, 0.3154, 0.25], ["Ga", "4c", 0, 0.462, 0.25], ["Si", "4c", 0, 0.7503, 0.25]], "relaxed_in": "r²SCAN", "before_relaxation": {"source": "a guess, made by putting other elements into another crystal's structure, and relaxing or resizing it with learned potentials", "space_group": "Cmcm", "cell": {"a": 4.365, "b": 17.349, "c": 4.369}, "sites": [["La", "4c", 0, 0.11, 0.25], ["Pt", "4c", 0, 0.3145, 0.25], ["Ga", "4c", 0, 0.4617, 0.25], ["Si", "4c", 0, 0.7499, 0.25]]}}, "notes_on_the_results": {"notes": ["The relaxed crystal is itself among the listed phases, one built by analogy with a form of LaPtGeSi.", "No lower state came from starting with parallel or opposed spins."]}, "run_times": {"relaxation_and_ground_state": ["The learned potential PET-MAD, first guess at the structure, which DFT may not use (8 atoms): 14 s on 4 vCPUs (Intel Xeon).", "r²SCAN single point, 9 runs (8 atoms): from 8 s (196 k-points, light settings) to 27 s (196 k-points, spin-polarised, light settings) on 4 vCPUs (AMD EPYC), summing to 2.0 min.", "r²SCAN single point, 4 runs (16 atoms, spin-polarised, light settings): from 16 s (108 k-points) to 25 s (98 k-points) on 16 vCPUs (AMD EPYC), summing to 76 s.", "r²SCAN relaxation, 2 runs (8 atoms): 11 s (280 k-points, 5 steps) and 13 s (512 k-points, 4 steps) on 16 vCPUs (AMD EPYC).", "r²SCAN single point with band energies (8 atoms, 270 k-points, bands at 238 k-points): 16 s on 16 vCPUs (AMD EPYC).", "r²SCAN single point with density of states (8 atoms, 189 k-points, 1,512-point k-mesh for the density of states): 8 s on 16 vCPUs (AMD EPYC).", "r²SCAN+SOC single point with density of states (8 atoms, 189 k-points, 1,512-point k-mesh for the density of states): 32 s on 16 vCPUs (AMD EPYC).", "Together these used 51 vCPU-minutes."]}}